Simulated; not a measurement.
{"formula": "HfCoRuGa", "space_group": "F-43m", "property": "optical response and colour of a metal", "method": {"name": "r²SCAN", "program": "dft", "known_error": "In our tests on 21 metals, its reflectance near 633 nm missed the measured one by 4 percentage points in the median, but by 19 to 28 in copper, TiN and AuAl₂, and in an earlier test by 38 in VN."}, "notes": ["The spectrum is that of independent particles, without local fields or spin–orbit coupling. The free electrons' damping isn't calculated, but taken as 0.1 eV. The transitions between bands are smeared by 0.1 eV, and their lifetimes, which would smooth peaks and dips, are left out.", "A reflectance is a flat surface's at normal incidence, and the colour is that of its mirror reflection in daylight. They and ε are means over polarisations. The film is free-standing and has that mean ε, and the sunlight is AM1.5G. The sphere is far smaller than the wavelength, and a value for a range is a mean over photon energy. The dip is the lowest clear local minimum from 390 to 750 nm, and its place is only rough.", "The remaining notes are on the crystal's structure and ground state.", "r²SCAN puts the magnetic metals Cr, Fe and Co too low in energy beside many of their compounds, so one that has been made can seem unstable, most of all where that element is among its competing phases."], "caution": "Some of these results are doubtful; see the notes after them.", "values": {"unscreened_plasma_energy_of_free_electrons_eV": null, "lowest_plasmon_eV": null, "interband_onset_eV": null, "reflectance_percent": {"450 nm": 48, "550 nm": 45, "633 nm": 53, "650 nm": 54}, "permittivity_at_633_nm": {"ε1": 2.7, "ε2": 21}, "dip_in_reflectance": {"wavelength_nm": 530, "reflectance_percent": 44}, "interband_ε2": {"0.5 eV": 23, "0.75 eV": 26, "1 eV": 32, "1.25 eV": 30, "1.5 eV": 30, "2 eV": 19, "3 eV": 19, "5 eV": 17}, "colour_CIELAB": {"L*": 74, "a*": 5, "b*": -2, "C*": 6}, "sunlight_absorbed_by_an_opaque_piece_percent": 48, "daylight_through_a_10_nm_film_percent": 26, "absorption_of_a_small_sphere_in_water_um2_per_um3": {"400 to 700 nm": 11, "700 to 1350 nm": 3.2}, "mean_interband_ε2_from_800_to_2500_nm": 29}, "structure": {"cell": {"a": 6.11}, "sites": [["Hf", "4a", 0, 0, 0], ["Co", "4c", 0.25, 0.25, 0.25], ["Ru", "4d", 0.75, 0.75, 0.75], ["Ga", "4b", 0.5, 0.5, 0.5]], "relaxed_in": "r²SCAN", "starting_structure": "a calculated one from the Open Quantum Materials Database"}, "ground_state": {"method": "r²SCAN", "program": "dft", "energy_above_hull_meV_per_atom": 18, "magnetic_order": "none"}, "notes_on_the_results": {"notes": ["In this method it is a semimetal, whose few free carriers depend on how the Fermi level is smeared. Their plasma energy comes out about 1.4 eV, which is too rough to count as a value, and the plasmon gets none either.", "Up to 8 eV, the mean ε₂ of the transitions between bands has local peaks of 32 at 1.0 eV, 20 at 2.6 eV and 20 at 4.4 eV. It is already over 1 at 0.3 eV, the lowest energy that is looked at, so no onset is given.", "Between 0.5 and 5 eV, a small sphere of it in water absorbs with its most prominent peak at 3.22 eV, where its cross-section for each volume is 27 μm² per μm³ and ε is 1.5 + 11i. The sphere's plasmon needs ε₁ near −3.5 and a small ε₂."]}, "run_times": {"this_property": ["r²SCAN single point with independent-particle optics (4 atoms, 1,024 k-points, 34 empty bands): 2.8 min on 4 vCPUs (AMD EPYC)."]}}